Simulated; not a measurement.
{"formula": "Rb3FeO3", "space_group": "C2/m", "property": "electric field gradients and quadrupole couplings", "method": {"name": "r²SCAN+U (U = 2.5 eV on Fe)", "program": "dft", "known_error": "In our tests on 74 crystals, none a known magnet or with a U, 83 quadrupole couplings lay typically 10% from the measured ones, but small ones can be far off, and in four salts with nearly degenerate d orbitals Fe's Mössbauer splittings were mostly 1.6 to 3 times too large."}, "notes": ["The gradients are for atoms at rest. Vzz is the tensor's principal value of largest size. A coupling is the size of eQVzz/h, for the isotope's tabulated quadrupole moment Q (Stone, IAEA, INDC(NDS)-0833, 2021). A site's number counts its element's sites in the structure's order.", "The gradients are those of the magnetic state, whose order, uneven filling of the orbitals or slight distortion can give a site a gradient or an asymmetry that the structure's symmetry forbids. Where it makes a site's atoms differ, the largest is given. An NQR line leaves out the hyperfine field of that order, which would split it.", "The remaining notes are on the crystal's structure and ground state.", "In our tests on oxides, the gap in r²SCAN with a U missed measured ones by 0.5 eV on average, and was about as often too wide as too narrow.", "r²SCAN+U can choose the wrong magnetic order, or give one to a crystal that really has none."], "structure": {"cell": {"a": 7.442, "b": 11.499, "c": 6.794, "beta": 103.62}, "sites": [["Rb", "4g", 0, 0.1899, 0], ["Rb", "4h", 0, 0.2632, 0.5], ["Rb", "4i", 0.3725, 0, 0.1524], ["Fe", "4i", 0.1643, 0, 0.6449], ["O", "4i", 0.0965, 0, 0.3481], ["O", "8j", 0.2144, 0.3672, 0.2351]], "relaxed_in": "r²SCAN+U (U = 2.5 eV on Fe)", "starting_structure": "a calculated one from the Materials Project"}, "values": {"sites": {"Rb1": {"Vzz_1e21_V_per_m2": 1.49, "asymmetry": 0.13, "Vzz_axis": "at 48° to its shortest bond (to O)", "isotope": "87Rb", "quadrupole_coupling_size_MHz": 4.8, "highest_NQR_line_MHz": 2.41}, "Rb2": {"Vzz_1e21_V_per_m2": -4.06, "asymmetry": 0.34, "Vzz_axis": "at 60° to its shortest bond (to O)", "isotope": "87Rb", "quadrupole_coupling_size_MHz": 13.1, "highest_NQR_line_MHz": 6.67}, "Rb3": {"Vzz_1e21_V_per_m2": -7.6, "asymmetry": 0.62, "Vzz_axis": "at 12° to its shortest bond (to O)", "isotope": "87Rb", "quadrupole_coupling_size_MHz": 24.5, "highest_NQR_line_MHz": 13.0}, "Fe": {"Vzz_1e21_V_per_m2": 8.32, "asymmetry": 0.22}, "O1": {"Vzz_1e21_V_per_m2": 2.85, "asymmetry": 0.69, "isotope": "17O", "quadrupole_coupling_size_MHz": 1.77, "highest_NQR_line_MHz": 0.492}, "O2": {"Vzz_1e21_V_per_m2": 2.38, "asymmetry": 0.72, "isotope": "17O", "quadrupole_coupling_size_MHz": 1.48, "highest_NQR_line_MHz": 0.409}}}, "ground_state": {"method": "r²SCAN+U", "program": "dft", "energy_above_hull_meV_per_atom": 0, "magnetic_order": "antiferromagnetic"}, "run_times": {"this_property": ["r²SCAN+U single point with electric field gradients (14 atoms, 150 k-points, spin-polarised): 34 s on 16 vCPUs (AMD EPYC)."]}}